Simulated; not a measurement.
{"formula": "Ag3PO4", "space_group": "P-43n", "property": "the gap's shift by zero-point motion and by warming, and its slope", "method": {"name": "the gap with temperature, starting from the crystal as relaxed in r²SCAN", "program": "VASP 6.6.1; our DFT code; the learned potential PET-OMAD; the learned potential PET-MAD", "settings": {"functional": "r2SCAN"}, "run_in": "r²SCAN", "in_general": "Second-order perturbation theory (Allen, Heine and Cardona, non-adiabatic) shifts the ground state's band edges by PBEsol's or r²SCAN's harmonic phonons, corrected for long polar waves. Thermal expansion comes from a learned potential, which relaxes the crystal itself, and its effect from the ground state's method. Anharmonicity, spin–orbit coupling and excitons are omitted. PBE's zero-point shifts mostly lie within 25% of measured ones (Miglio and others, 2020), and slopes are usually too gentle. A run that names no functional takes r²SCAN where the tool allows that for the crystal, and otherwise PBEsol. In our tests on 15 crystals, r²SCAN's zero-point shifts were 40% over measured ones at the median. PBEsol's shifts are ABINIT's or Quantum ESPRESSO 7.5's, with our own pseudopotentials. r²SCAN's are VASP's, from displaced supercells. Our scripts join the sums and work out α, the expansion, supercells' force constants and, outside ABINIT, the longest waves."}, "structure": {"cell": {"a": 6.019}, "sites": [["Ag", "6c", 0.25, 0.5, 0], ["P", "2a", 0, 0, 0], ["O", "8e", 0.1488, 0.1488, 0.1488]], "relaxed_in": "r²SCAN", "starting_structure": "a measured one from the Crystallography Open Database"}, "values": {"zero-point_shift_of_the_gap_with_r²SCAN's_phonons_in_meV": null, "shift_of_the_gap_at_300_K_from_the_static_crystal's_with_r²SCAN's_phonons_in_meV": null, "change_of_the_gap_with_temperature_near_300_K_with_r²SCAN's_phonons_in_meV/K": null, "change_of_the_gap_with_temperature_near_300_K_at_a_fixed_lattice_with_r²SCAN's_phonons_in_meV/K": null, "zero-point_shift_of_the_gap_at_a_fixed_lattice_with_r²SCAN's_phonons_in_meV": null, "shift_of_the_gap_at_300_K_at_a_fixed_lattice_with_r²SCAN's_phonons_in_meV": null, "band_gap_at_300_K_with_r²SCAN's_phonons_in_eV": null, "Fröhlich_coupling_α_of_the_more_strongly_coupled_carrier_with_r²SCAN's_phonons": null}, "notes_on_the_results": {"notes": ["The gap with temperature, by the non-adiabatic theory of Allen, Heine and Cardona in VASP, with r²SCAN's electrons and harmonic phonons in the ground state's own cell: no result. In r²SCAN it has an imaginary phonon, of 1i meV, away from Γ, so there are no harmonic vibrations to average over. So soft a mode depends on the functional and the meshes, and needn't mean that the crystal distorts. That phonon's wave vector is (0.5, 0.5, 0), in the reciprocal axes of the printed cell."]}, "run_times": {"this_calculation": ["Our DFT code, r²SCAN DFPT permittivity and Born charges with their ground state (16 atoms, 256 k-points, further k-points of its own for the field's response): 5 s on one H100 GPU.", "The learned potential PET-OMAD, relaxation, and quasi-harmonic phonons in supercells (16-atom unit cell): 2.1 min on 4 vCPUs (AMD EPYC).", "The learned potential PET-MAD, relaxation, and quasi-harmonic phonons in supercells (16-atom unit cell): 2.6 min on 4 vCPUs (AMD EPYC)."]}}